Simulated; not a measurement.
{"formula": "Fe4Co3", "space_group": "R-3m", "property": "magnetic moments under pressure", "method": {"name": "r²SCAN, from cells of slightly less and more volume with the shape and atoms relaxed, at 0 K", "program": "dft", "known_error": "In our tests of r²SCAN on three strongly magnetic metals, the net moment's fall with pressure was within 12% of the measured one in two of them, but three times too small in YFe₂, and in 29 crystals whose d ln m/d ln V was 1 or more, another meta-GGA found no magnetic order in half, and typically differed by a factor of two in the rest."}, "notes": ["The remaining notes are on the crystal's structure and ground state.", "r²SCAN puts the magnetic metals Cr, Fe and Co too low in energy beside many of their compounds, so one that has been made can seem unstable, most of all where that element is among its competing phases.", "r²SCAN can give a metal moments that are too large, or that the real one lacks, and can choose the wrong order."], "caution": "The crystal's structure or ground state is in some doubt; see the notes after the results.", "structure": {"cell": {"a": 4.01, "c": 17.213}, "sites": [["Fe", "6c", 0, 0, 0.1411], ["Fe", "6c", 0, 0, 0.2861], ["Co", "3a", 0, 0, 0], ["Co", "6c", 0, 0, 0.4281]], "relaxed_in": "r²SCAN", "starting_structure": "a calculated one from the Alexandria database"}, "values": {"log_moment_slope_with_log_volume": 0.41, "hydrostatic_bulk_modulus_GPa": 198}, "ground_state": {"method": "r²SCAN", "program": "dft", "energy_above_hull_meV_per_atom": 26, "magnetic_order": "ferromagnetic"}, "notes_on_the_results": {"notes": ["With 2% less and more volume (steps of 0.02 in ln V), and the shape and atoms relaxed, in the same magnetic order, the pressure changes by +4.17 and −3.75 GPa, which is a bulk modulus of 198 GPa. Each 1% of volume changes a by 0.33% and c by 0.34%.", "The integral of the spin density's size, which is 2.68 μB per atom, changes by −0.79% when squeezed and by +0.83% when stretched, so d ln m/d ln V is 0.41. The net moment changes by −0.099 and +0.110 μB per formula unit.", "The remaining notes are on the crystal's structure and ground state.", "Another structure of this formula, one from Alexandria in space group I4/mmm, lies 20 meV per atom below the crystal."]}, "run_times": {"this_property": ["r²SCAN relaxation in a fixed cell, 5 runs (7 atoms, 1,323 k-points, spin-polarised): from 8 s (1 step) to 33 s (2 steps) on 16 vCPUs, summing to 1.8 min."]}}